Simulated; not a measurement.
{"material": "monolayer WSe₂ on Nb(100)", "family": "contacts to monolayer semiconductors", "design": {"channel": "WSe2", "contact": "Nb", "face": "(100)"}, "system": "monolayer WSe₂ on Nb(100)", "channel": "WSe₂", "contact": "Nb", "contact_structure": "bcc", "contact_face": "(100)", "method": "One unstrained sheet on a slab of the contact, relaxed in r²SCAN+rVV10 by our DFT code, with 0.1 eV of Gaussian smearing, from a structure that the learned potential PET-MAD had chosen and relaxed. The free sheet's HSE06 band edges, with spin–orbit shifts from r²SCAN in VASP, are placed by the electrostatic potential at the sheet's innermost atoms. The values are the cells' weighted mean.", "check_against_measurements": {"summary": "Against published spectra of 18 monolayers on clean conductors (such as those of Bruix et al.), hole barriers were 0.20 eV off (root mean square, and 0.64 at worst), and the change from one channel to another 0.13 eV off, while three monolayer transistors' electron barriers (Xing et al. and Liu et al.) were 0.16 to 0.63 eV under the calculated ones. The change from one contact to another is much less sure: in those spectra it was 0.23 eV off, no better than predicting no change (0.20), and in devices, mostly of thicker flakes that were calculated as one sheet, it was 0.34 eV off against 0.42, a gain that rests on one laboratory's series, with only 5 of 14 large calculated changes measured at half their size or more. One more measured contact gave no result, as its relaxation didn't settle. A later comparison, with one spectrum each of MoSSe, WSSe, PtTe₂, phosphorene, arsenene and PbI₂ (such as that of Sakano et al.), was worse: their hole barriers were 0.38 eV off (0.73 for phosphorene), and a change of channel 0.41 eV, against 0.73 for predicting none. Beyond those, only the dichalcogenides of Mo and W, PtSe₂, InSe and GaSe were compared. The other properties, the metallic compounds and most of the other contacts weren't.", "properties": {"electron barrier": {"bar": "missed, with an error of 0.23 eV in a change of contact in spectra, against 0.20 for predicting no change, though it met the bar in devices and, over all the spectra, for a change of channel", "least_change_taken_as_resolved": "0.45 eV"}, "hole barrier": {"bar": "missed, with an error of 0.23 eV in a change of contact in spectra, against 0.20 for predicting no change, though it met the bar in devices and, over all the spectra, for a change of channel", "least_change_taken_as_resolved": "0.45 eV"}}, "failed": {"a barrier's change between two contacts, against spectra": "an error in a change of 0.23 eV, against a bar of 0.40 and 0.20 for predicting no change, though it beat that against devices"}}, "limits": "This is an ideal, clean and static contact to an undoped sheet, unlike a metal that is evaporated straight onto one. The free sheet's edges are moved rigidly, which leaves out the contact's screening of the gap and the mixing of their states. Barriers read from transistors can be far lower. Only pure Fe, Co and Ni have spin, and no charge density wave is looked for, though a contact's free top layer can relax into one. The sheet can shift one thin slab's work function by up to about 0.3 eV.", "caution": "Some of these results are doubtful; see the notes after them.", "definitions": "The electron barrier is the sheet's conduction edge less the Fermi level, and the hole barrier the Fermi level less its valence edge. The spacing is between the two facing planes of atoms. The work of separation parts the two without letting either relax.", "free_sheet": {"structure": "2H", "lattice_A": [3.299, 3.299], "ionisation_energy_eV": 5.229, "electron_affinity_eV": 3.48}, "values": {"electron_barrier_eV": 0.589, "hole_barrier_eV": 1.16, "work_function_of_slab_underside_eV": 3.644, "vacuum_level_change_on_adding_sheet_eV": 0.402, "rigid_work_of_separation_J_per_m2": 1.432, "spacing_between_outer_planes_A": 2.346}, "cells": [{"contact_thickness": "5 planes", "contact_strains": [0.0012, -0.0091], "area_A2": 75.39, "weight": 0.5, "values": {"electron_barrier_eV": 0.591, "hole_barrier_eV": 1.158, "work_function_of_slab_underside_eV": 3.633, "vacuum_level_change_on_adding_sheet_eV": 0.415, "rigid_work_of_separation_J_per_m2": 1.405, "spacing_between_outer_planes_A": 2.364}, "largest_force_eV_per_A": 0.029, "structure_from_learned_potential": {"cell_A": [[3.299, 0.0, 0.0], [0.0, 22.855, 0.0], [0.0, 0.0, 26.292]], "symbols": ["W", "Se", "Se", "W", "Se", "Se", "W", "Se", "Se", "W", "Se", "Se", "W", "Se", "Se", "W", "Se", "Se", "W", "Se", "Se", "W", "Se", "Se", "Nb", "Nb", "Nb", "Nb", "Nb", "Nb", "Nb", "Nb", "Nb", "Nb", "Nb", "Nb", "Nb", "Nb", "Nb", "Nb", "Nb", "Nb", "Nb", "Nb", "Nb", "Nb", "Nb", "Nb", "Nb", "Nb", "Nb", "Nb", "Nb", "Nb", "Nb", "Nb", "Nb", "Nb", "Nb"], "positions_A": [[0.008, 0.356, 17.385], [0.009, 2.275, 19.026], [0.009, 2.251, 15.685], [1.658, 3.207, 17.345], [1.658, 5.094, 19.012], [1.657, 5.156, 15.593], [0.008, 6.107, 17.392], [0.011, 7.877, 19.188], [0.01, 8.099, 15.791], [1.659, 8.888, 17.562], [1.66, 10.75, 19.292], [1.659, 10.811, 15.949], [0.01, 11.73, 17.634], [0.009, 13.661, 19.276], [0.009, 13.607, 15.954], [1.658, 14.588, 17.58], [1.659, 16.542, 19.187], [1.659, 16.416, 15.803], [0.008, 17.445, 17.499], [0.008, 19.389, 19.146], [0.008, 19.344, 15.858], [1.657, 20.339, 17.47], [1.658, 22.293, 19.074], [1.658, 22.175, 15.694], [-0.0, 19.676, 13.215], [0.003, 16.388, 13.502], [0.003, 13.078, 13.26], [-0.001, 9.7, 13.386], [0.008, 6.336, 13.675], [-0.006, 3.327, 13.248], [0.006, 0.014, 13.622], [1.65, 17.967, 11.867], [1.652, 14.718, 11.884], [1.65, 11.392, 11.831], [1.651, 8.111, 11.944], [1.65, 4.917, 11.797], [1.65, 1.631, 11.888], [1.65, 21.284, 11.85], [0.0, 16.325, 10.168], [0.0, 13.06, 10.168], [0.0, 9.795, 10.168], [0.0, 6.53, 10.168], [0.0, 3.265, 10.168], [0.0, 0.0, 10.168], [0.0, 19.59, 10.168], [1.649, 14.692, 8.473], [1.649, 11.427, 8.473], [1.649, 8.162, 8.473], [1.649, 4.897, 8.473], [1.649, 1.632, 8.473], [1.649, 21.222, 8.473], [1.649, 17.957, 8.473], [0.0, 13.06, 7.0], [0.0, 9.795, 7.0], [0.0, 6.53, 7.0], [0.0, 3.265, 7.0], [0.0, 0.0, 7.0], [0.0, 19.59, 7.0], [0.0, 16.325, 7.0]]}, "structure_after_dft": {"cell_A": [[3.299, 0.0, 0.0], [0.0, 22.855, 0.0], [0.0, 0.0, 26.292]], "symbols": ["W", "Se", "Se", "W", "Se", "Se", "W", "Se", "Se", "W", "Se", "Se", "W", "Se", "Se", "W", "Se", "Se", "W", "Se", "Se", "W", "Se", "Se", "Nb", "Nb", "Nb", "Nb", "Nb", "Nb", "Nb", "Nb", "Nb", "Nb", "Nb", "Nb", "Nb", "Nb", "Nb", "Nb", "Nb", "Nb", "Nb", "Nb", "Nb", "Nb", "Nb", "Nb", "Nb", "Nb", "Nb", "Nb", "Nb", "Nb", "Nb", "Nb", "Nb", "Nb", "Nb"], "positions_A": [[0.008, 0.363, 17.382], [0.008, 2.292, 19.004], [0.008, 2.27, 15.676], [1.658, 3.25, 17.345], [1.658, 5.13, 19.019], [1.658, 5.185, 15.599], [0.008, 6.125, 17.396], [0.009, 7.93, 19.148], [0.009, 8.117, 15.748], [1.659, 8.932, 17.524], [1.66, 10.793, 19.245], [1.66, 10.847, 15.852], [0.01, 11.746, 17.586], [0.01, 13.671, 19.234], [0.01, 13.654, 15.902], [1.659, 14.628, 17.567], [1.658, 16.558, 19.19], [1.658, 16.449, 15.771], [0.008, 17.458, 17.505], [0.008, 19.4, 19.151], [0.008, 19.362, 15.85], [1.658, 20.363, 17.486], [1.657, 22.32, 19.068], [1.657, 22.16, 15.666], [0.003, 19.684, 13.224], [0.005, 16.377, 13.44], [0.002, 13.102, 13.252], [-0.002, 9.645, 13.322], [0.007, 6.31, 13.676], [0.003, 3.247, 13.204], [0.007, -0.015, 13.638], [1.651, 17.983, 11.851], [1.651, 14.708, 11.867], [1.649, 11.394, 11.841], [1.65, 8.102, 11.917], [1.651, 4.903, 11.821], [1.651, 1.619, 11.865], [1.651, 21.28, 11.856], [0.0, 16.325, 10.178], [0.0, 13.06, 10.178], [0.0, 9.795, 10.178], [0.0, 6.53, 10.178], [0.0, 3.265, 10.178], [0.0, 0.0, 10.178], [0.0, 19.59, 10.178], [1.649, 14.692, 8.502], [1.649, 11.427, 8.502], [1.649, 8.162, 8.502], [1.649, 4.897, 8.502], [1.649, 1.632, 8.502], [1.649, 21.222, 8.502], [1.649, 17.957, 8.502], [0.0, 13.06, 7.067], [0.0, 9.795, 7.067], [0.0, 6.53, 7.067], [0.0, 3.265, 7.067], [0.0, 0.0, 7.067], [0.0, 19.59, 7.067], [0.0, 16.325, 7.067]]}}, {"contact_thickness": "6 planes", "contact_strains": [0.0012, -0.0091], "area_A2": 75.39, "weight": 0.5, "values": {"electron_barrier_eV": 0.588, "hole_barrier_eV": 1.162, "work_function_of_slab_underside_eV": 3.656, "vacuum_level_change_on_adding_sheet_eV": 0.389, "rigid_work_of_separation_J_per_m2": 1.458, "spacing_between_outer_planes_A": 2.328}, "largest_force_eV_per_A": 0.014, "structure_from_learned_potential": {"cell_A": [[3.299, 0.0, 0.0], [0.0, 22.855, 0.0], [0.0, 0.0, 27.959]], "symbols": ["W", "Se", "Se", "W", "Se", "Se", "W", "Se", "Se", "W", "Se", "Se", "W", "Se", "Se", "W", "Se", "Se", "W", "Se", "Se", "W", "Se", "Se", "Nb", "Nb", "Nb", "Nb", "Nb", "Nb", "Nb", "Nb", "Nb", "Nb", "Nb", "Nb", "Nb", "Nb", "Nb", "Nb", "Nb", "Nb", "Nb", "Nb", "Nb", "Nb", "Nb", "Nb", "Nb", "Nb", "Nb", "Nb", "Nb", "Nb", "Nb", "Nb", "Nb", "Nb", "Nb", "Nb", "Nb", "Nb", "Nb", "Nb", "Nb", "Nb"], "positions_A": [[0.007, 2.794, 19.051], [0.01, 4.563, 20.85], [0.01, 4.793, 17.455], [1.659, 5.578, 19.226], [1.66, 7.437, 20.959], [1.659, 7.501, 17.612], [0.009, 8.418, 19.302], [0.009, 10.347, 20.948], [0.008, 10.301, 17.63], [1.657, 11.281, 19.255], [1.658, 13.233, 20.866], [1.658, 13.108, 17.477], [0.008, 14.134, 19.177], [0.008, 16.081, 20.823], [0.008, 16.031, 17.535], [1.657, 17.03, 19.146], [1.658, 18.986, 20.743], [1.658, 18.861, 17.36], [0.008, 19.899, 19.052], [0.009, 21.823, 20.686], [0.009, 21.79, 17.344], [1.658, 22.752, 19.004], [1.657, 24.638, 20.67], [1.656, 24.699, 17.239], [0.006, 19.597, 15.309], [-0.001, 16.415, 14.9], [0.003, 13.119, 15.191], [0.004, 9.819, 14.938], [-0.001, 6.428, 15.071], [0.008, 3.052, 15.351], [-0.008, 0.062, 14.938], [1.65, 18.019, 13.506], [1.65, 14.703, 13.533], [1.652, 11.455, 13.548], [1.65, 8.126, 13.491], [1.652, 4.844, 13.609], [1.649, 1.646, 13.448], [1.65, 21.22, 13.55], [0.0, 16.325, 11.875], [0.0, 13.06, 11.875], [0.0, 9.795, 11.875], [0.0, 6.53, 11.875], [0.0, 3.265, 11.875], [0.0, 0.0, 11.875], [0.0, 19.59, 11.875], [1.649, 14.692, 10.141], [1.649, 11.427, 10.141], [1.649, 8.162, 10.141], [1.649, 4.897, 10.141], [1.649, 1.632, 10.141], [1.649, 21.222, 10.141], [1.649, 17.957, 10.141], [0.0, 13.06, 8.485], [0.0, 9.795, 8.485], [0.0, 6.53, 8.485], [0.0, 3.265, 8.485], [0.0, 0.0, 8.485], [0.0, 19.59, 8.485], [0.0, 16.325, 8.485], [1.649, 11.427, 7.0], [1.649, 8.162, 7.0], [1.649, 4.897, 7.0], [1.649, 1.632, 7.0], [1.649, 21.222, 7.0], [1.649, 17.957, 7.0], [1.649, 14.692, 7.0]]}, "structure_after_dft": {"cell_A": [[3.299, 0.0, 0.0], [0.0, 22.855, 0.0], [0.0, 0.0, 27.959]], "symbols": ["W", "Se", "Se", "W", "Se", "Se", "W", "Se", "Se", "W", "Se", "Se", "W", "Se", "Se", "W", "Se", "Se", "W", "Se", "Se", "W", "Se", "Se", "Nb", "Nb", "Nb", "Nb", "Nb", "Nb", "Nb", "Nb", "Nb", "Nb", "Nb", "Nb", "Nb", "Nb", "Nb", "Nb", "Nb", "Nb", "Nb", "Nb", "Nb", "Nb", "Nb", "Nb", "Nb", "Nb", "Nb", "Nb", "Nb", "Nb", "Nb", "Nb", "Nb", "Nb", "Nb", "Nb", "Nb", "Nb", "Nb", "Nb", "Nb", "Nb"], "positions_A": [[0.007, 2.768, 19.038], [0.007, 4.581, 20.796], [0.007, 4.78, 17.414], [1.657, 5.596, 19.182], [1.658, 7.454, 20.901], [1.658, 7.503, 17.499], [0.009, 8.402, 19.239], [0.008, 10.326, 20.894], [0.008, 10.328, 17.575], [1.657, 11.301, 19.239], [1.657, 13.223, 20.865], [1.657, 13.116, 17.433], [0.008, 14.113, 19.174], [0.007, 16.068, 20.812], [0.007, 16.026, 17.53], [1.656, 17.045, 19.151], [1.656, 18.99, 20.736], [1.656, 18.812, 17.301], [0.007, 19.862, 19.038], [0.007, 21.812, 20.641], [0.007, 21.77, 17.334], [1.656, 22.778, 18.988], [1.656, 24.646, 20.667], [1.655, 24.692, 17.212], [0.005, 19.582, 15.321], [0.002, 16.437, 14.92], [0.003, 13.119, 15.124], [-0.0, 9.82, 14.936], [-0.001, 6.402, 15.033], [0.003, 2.999, 15.329], [0.004, 0.022, 14.926], [1.651, 18.022, 13.504], [1.651, 14.714, 13.502], [1.65, 11.447, 13.519], [1.648, 8.134, 13.492], [1.65, 4.847, 13.574], [1.651, 1.646, 13.453], [1.651, 21.212, 13.528], [0.0, 16.325, 11.896], [0.0, 13.06, 11.896], [0.0, 9.795, 11.896], [0.0, 6.53, 11.896], [0.0, 3.265, 11.896], [0.0, 0.0, 11.896], [0.0, 19.59, 11.896], [1.649, 14.692, 10.163], [1.649, 11.427, 10.163], [1.649, 8.162, 10.163], [1.649, 4.897, 10.163], [1.649, 1.632, 10.163], [1.649, 21.222, 10.163], [1.649, 17.957, 10.163], [0.0, 13.06, 8.534], [0.0, 9.795, 8.534], [0.0, 6.53, 8.534], [0.0, 3.265, 8.534], [0.0, 0.0, 8.534], [0.0, 19.59, 8.534], [0.0, 16.325, 8.534], [1.649, 11.427, 7.069], [1.649, 8.162, 7.069], [1.649, 4.897, 7.069], [1.649, 1.632, 7.069], [1.649, 21.222, 7.069], [1.649, 17.957, 7.069], [1.649, 14.692, 7.069]]}}], "notes_on_the_results": {"notes": ["the sheet is chemically bound, by over 1 J/m², so mixed states may lie in its gap, and the barriers only say where the free sheet's edges would lie"]}, "run_times": ["starting structure from the learned potential PET-MAD, 2 runs (59 to 66 atoms): 45 to 58 s each on 16 vCPUs (AMD EPYC).", "r²SCAN+rVV10 relaxation in our DFT code, 2 runs (59 to 66 atoms): 817 to 882 s each on 16 vCPUs (AMD EPYC, Intel Xeon).", "r²SCAN+rVV10 single point in our DFT code, 2 runs (59 to 66 atoms): 212 to 228 s each on 16 vCPUs (AMD EPYC, Intel Xeon).", "r²SCAN+rVV10 single points on the whole and its two parts in our DFT code, 2 runs (59 to 66 atoms): 256 to 318 s each on 16 vCPUs (AMD EPYC)."]}